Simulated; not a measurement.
{"formula": "Pd3Sn", "space_group": "Pm-3m", "property": "phonon spectrum", "method": {"name": "harmonic phonons by finite displacements in r²SCAN", "program": "The DFT code for the forces and phonopy 4.13 for the interpolation, with our own scripts for the force constants and sums", "known_error": "In our tests on crystals that r²SCAN makes metals without moments, the entropy at 298 K was typically 2% from the measured one and at worst 13% too low (13 crystals), the highest optical frequency at Γ, without any longitudinal shift, typically 4% and at worst 14% (14), and the zone's boundary wasn't tested."}, "notes": ["The force constants are from frozen waves at 5 distinct wavevectors, on a superlattice that is at least 11 Å across.", "The electrons are smeared by 0.15 eV, which weakens any anomaly that comes from the Fermi surface.", "The sums over the modes are given whether or not the crystal survives to each temperature, and leave out anharmonicity, thermal expansion and the electrons' part.", "The k-points can move a metal's low modes far: in our tests a denser mesh raised one by half in one metal, and made a large imaginary one real in another.", "An instability that the Fermi surface causes between the calculated wavevectors could be missed, as could a weak one to a uniform strain.", "The Debye temperature is that of a Debye spectrum with the same mean frequency, and can lie far from the usual one, which rests on the sound waves.", "The dispersion's lines are in the reciprocal axes of the conventional cell, and run from Γ up to the wave that doubles the primitive cell. A point with * is interpolated, which is least sure for the lowest branches, and can make a real mode imaginary.", "The values leave out spin–orbit coupling."], "caution": "The crystal's structure or ground state is in some doubt; see the notes after the results.", "values": {"has_imaginary_modes": false, "highest_frequency_cm-1": 209, "optical_frequencies_at_gamma_cm-1": [105, 105, 105, 119, 119, 119, 198, 198, 198], "frequencies_at_zone_boundary_cm-1": {"R": [36, 36, 36, 75, 75, 75, 107, 107, 195, 195, 195, 209], "M": [45, 98, 98, 104, 121, 123, 123, 149, 157, 157, 178, 183], "X": [87, 87, 88, 88, 120, 141, 144, 144, 144, 160, 177, 177]}, "dispersion_cm-1": {"(ζ, 0, 0)": {"ζ = 0": [0, 0, 0, 105, 105, 105, 119, 119, 119, 198, 198, 198], "ζ = 1/8*": [26, 26, 45, 106, 106, 111, 119, 120, 120, 195, 196, 196], "ζ = 1/4*": [50, 50, 86, 106, 106, 119, 126, 126, 126, 186, 190, 190], "ζ = 3/8*": [71, 71, 99, 99, 120, 120, 137, 137, 140, 173, 182, 182], "ζ = 1/2": [87, 87, 88, 88, 120, 141, 144, 144, 144, 160, 177, 177]}, "(ζ, ζ, 0)": {"ζ = 0": [0, 0, 0, 105, 105, 105, 119, 119, 119, 198, 198, 198], "ζ = 1/8*": [30, 37, 65, 108, 109, 114, 115, 120, 127, 190, 193, 196], "ζ = 1/4*": [54, 70, 101, 111, 116, 118, 122, 122, 152, 173, 181, 190], "ζ = 3/8*": [58, 90, 100, 106, 114, 123, 125, 148, 160, 162, 171, 184], "ζ = 1/2": [45, 98, 98, 104, 121, 123, 123, 149, 157, 157, 178, 183]}, "(ζ, ζ, ζ)": {"ζ = 0": [0, 0, 0, 105, 105, 105, 119, 119, 119, 198, 198, 198], "ζ = 1/8*": [38, 38, 81, 108, 108, 110, 122, 127, 127, 188, 188, 196], "ζ = 1/4": [59, 59, 87, 102, 102, 134, 136, 136, 144, 175, 175, 196], "ζ = 3/8*": [55, 56, 56, 85, 85, 105, 116, 116, 183, 187, 187, 203], "ζ = 1/2": [36, 36, 36, 75, 75, 75, 107, 107, 195, 195, 195, 209]}}, "density_of_states": {"bin_width_cm-1": 20, "percent_of_modes": [0, 1, 5, 9, 13, 20, 14, 9, 14, 13, 1]}, "mean_frequency_cm-1": 125, "mean_frequency_by_element_cm-1": {"Pd": 128, "Sn": 118}, "debye_temperature_of_the_mean_frequency_K": 240, "widest_gap_cm-1": 0, "zero_point_energy_meV_per_atom": 23.3, "vibrational_free_energy_meV_per_atom": {"50 K": 23, "100 K": 17, "200 K": -7, "298 K": -43, "600 K": -196, "1000 K": -460}, "vibrational_entropy_J_per_K_mol_atoms": {"50 K": 5.0, "100 K": 15.3, "200 K": 30.1, "298 K": 39.6, "600 K": 56.7, "1000 K": 69.4}, "isochoric_heat_capacity_J_per_K_mol_atoms": {"50 K": 10.2, "100 K": 18.9, "200 K": 23.2, "298 K": 24.1, "600 K": 24.7, "1000 K": 24.9}, "isochoric_specific_heat_at_298_K_J_per_g_K": 0.22, "mean_on_site_force_constant_N_per_m": {"Pd": 115, "Sn": 105}, "rms_displacement_along_one_axis_at_298_K_Å": {"Pd": 0.085, "Sn": 0.079}, "rms_displacement_along_one_axis_at_0_K_Å": {"Pd": 0.038, "Sn": 0.036}}, "structure": {"cell": {"a": 4.002}, "sites": [["Pd", "3c", 0, 0.5, 0.5], ["Sn", "1a", 0, 0, 0]], "relaxed_in": "r²SCAN", "starting_structure": "a measured one from the Crystallography Open Database"}, "ground_state": {"method": "r²SCAN", "program": "dft", "energy_above_hull_meV_per_atom": 0, "magnetic_order": "none"}, "notes_on_the_results": {"notes": ["The zone's boundary is listed only where a wave doubles the cell. The softest mode there has 100% of its kinetic energy on Pd. Pd moves furthest.", "The spectrum has no gap wider than 6 cm⁻¹.", "The remaining notes are on the crystal's structure and ground state.", "Learned potentials relaxed some other structures of this formula and put them higher, and DFT didn't calculate them, so one may still be lower.", "Spin–orbit coupling takes the ground state's density of states at the Fermi level from 0.21 to 0.16 per eV per atom."]}, "run_times": {"this_property": ["r²SCAN single point (4 atoms, 2,000 k-points): 6 s on 4 vCPUs (Intel Xeon).", "r²SCAN single point, 8 runs: from 27 s (4 atoms, 2,000 k-points) to 2.6 min (16 atoms, 500 k-points) on 16 vCPUs (AMD EPYC), summing to 10 min.", "phonopy, phonon spectrum and thermal properties from given force constants (4 atoms): 2 s on 4 vCPUs (Intel Xeon).", "phonopy, phonon density of states from given force constants (4 atoms): 2 s on 4 vCPUs (Intel Xeon).", "phonopy, phonon dispersion from given force constants (4 atoms): 2 s on 4 vCPUs (Intel Xeon).", "Together these used 2.7 vCPU-hours."]}}